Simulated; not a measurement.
{"material": "amorphous Ti₀.₇Hf₀.₃O₂ on Ge", "family": "amorphous insulators on silicon, germanium and other cubic channels", "design": {"channel": "Ge", "host": "Ti", "guest": "Hf", "share": 0.3, "nitrogen": 0}, "what": "one periodic stack of amorphous Ti₀.₇Hf₀.₃O₂ and Ge(001), with two interfaces", "formula": "Hf13Ti30Ge88O102", "method": "A stack is periodic, with two abrupt interfaces on Ge(001), and has no native oxide, interlayer, hydrogen or fixed charge. The insulator has just enough extra anions to take the electrons of the faces' cut bonds. The insulator was melted and quenched between the faces by the learned potential PET-MAD, with every mass set to 25 u, under restraints that keep the channel whole, its back bonds free of anions, the anions apart and the film unpolarised. Then r²SCAN relaxed it for up to about eight steps at one k-point, with the channel's inner planes held, and lined up the two sides by the potentials at their atoms. The insulator's edges are medians over 6 cells of the glass alone, which PET-MAD quenched and r²SCAN relaxed. They are from PBE0 with 1/ε∞ of exact exchange, in one snapshot of PET-MAD's zero-point and 300 K vibrations. The channel's edges are HSE06's at r²SCAN's lattice, with the valence edge raised as spin–orbit coupling raises r²SCAN's. The code is our DFT code, but for the channel's lattice and spin–orbit shift and the glass's ε∞, which are VASP's.", "check_against_measurements": {"summary": "This method failed its check, against internal photoemission from one group on 12 channels and photoemission from seven groups on silicon. Between channels, a change in the insulator's conduction edge over the channel's valence edge was 0.68 eV off (root mean square), where 0.5 was allowed and predicting no change gives 0.70. A change of insulator was 0.69 eV off for electrons, against 0.64, and 0.87 for holes, against 0.92. Without silica, both were about twice as far off as predicting no change. Against internal photoemission, the conduction edges of insulators other than silica lay 0.5 eV too low on silicon, on average, and 0.5 eV too high on germanium. Barriers for holes were 0.7 eV too high on average, and Al₂O₃'s and HfO₂'s on silicon 0.9 to 2.3 eV too high. Nine of the alloy channels weren't compared, SiGe among them. The channel's gap, which the barrier for electrons subtracts, is unchecked, as are the density, the permittivity and the bonds.", "properties": {}}, "caveats": ["The potential feels no long-range field, and it sets where the ions near the interface end up, and so the interface's dipole. Melting eight pairs again in r²SCAN moved their mean barriers by up to 0.7 eV, and the standard errors leave that out.", "A stack has a gap if r²SCAN gives it over 0.3 eV at its one k-point. The others are averaged in, and the mean is unsound if they are the majority.", "By our own rule, a cell is partly crystallised if its cations' strongest Bragg peak is over half a perfect crystal's. Glassy ones have 0.15 to 0.4 of it, and some lie between.", "The hybrid's gaps of these glasses can miss those of real films by about 2 eV either way. Silica's is 9.9 eV against a measured 8.9 (Afanas'ev and Stesmans, 2000)."], "this_stack": {"electron_barrier_ev": 0.787, "hole_barrier_ev": 3.513, "r2scan_gap_at_one_k_point_ev": 0.627}, "mean_of_all_stacks": {"electron_barrier_ev": 1.315, "hole_barrier_ev": 2.983, "percent_with_a_gap": 90.0}, "partly_crystallised": false, "strongest_bragg_peak_of_the_cations": 0.207, "mean_atom_of_the_channel_faces": {"bonds_to_insulator_anions": 2.188, "bonds_to_insulator_cations": 0.125, "bonds_along_the_face": 0.0, "share_with_under_four_bonds": 0.0}, "largest_force_left_ev_angstrom": 0.102, "quench_ps": 13.8, "structure_from_learned_potential": {"lattice_angstrom": [[11.361, 0.0, 0.0], [0.0, 11.361, 0.0], [0.0, 0.0, 32.003]], "sites_fractional": [["Ge", 0.0465, 0.0263, 0.4713], ["Ge", 0.2406, 0.2369, 0.4341], ["Ge", 0.9506, 0.4476, 0.4486], ["Ge", 0.2289, 0.737, 0.4443], ["Ge", 0.5431, 0.0418, 0.4493], ["Ge", 0.7558, 0.2345, 0.4306], ["Ge", 0.543, 0.5016, 0.4506], ["Ge", 0.7485, 0.719, 0.4454], ["Ge", 0.1099, 0.3727, 0.3988], ["Ge", 0.3904, 0.1211, 0.3991], ["Ge", 0.1197, 0.8911, 0.4047], ["Ge", 0.3789, 0.6112, 0.4076], ["Ge", 0.6299, 0.3765, 0.3953], ["Ge", 0.8964, 0.0999, 0.4003], ["Ge", 0.6325, 0.8744, 0.4067], ["Ge", 0.8758, 0.608, 0.3983], ["Ge", 0.9939, 0.2438, 0.3543], ["Ge", 0.2524, 0.0007, 0.3567], ["Ge", 0.001, 0.7517, 0.3583], ["Ge", 0.2491, 0.4993, 0.3581], ["Ge", 0.5008, 0.2527, 0.354], ["Ge", 0.7515, 0.9947, 0.3568], ["Ge", 0.4981, 0.749, 0.3607], ["Ge", 0.7501, 0.5002, 0.352], ["Ge", 0.125, 0.125, 0.3106], ["Ge", 0.375, 0.375, 0.3106], ["Ge", 0.125, 0.625, 0.3106], ["Ge", 0.375, 0.875, 0.3106], ["Ge", 0.625, 0.125, 0.3106], ["Ge", 0.875, 0.375, 0.3106], ["Ge", 0.625, 0.625, 0.3106], ["Ge", 0.875, 0.875, 0.3106], ["Ge", 0.0, 0.0, 0.2662], ["Ge", 0.25, 0.25, 0.2662], ["Ge", 0.0, 0.5, 0.2662], ["Ge", 0.25, 0.75, 0.2662], ["Ge", 0.5, 0.0, 0.2662], ["Ge", 0.75, 0.25, 0.2662], ["Ge", 0.5, 0.5, 0.2662], ["Ge", 0.75, 0.75, 0.2662], ["Ge", 0.125, 0.375, 0.2219], ["Ge", 0.375, 0.125, 0.2219], ["Ge", 0.125, 0.875, 0.2219], ["Ge", 0.375, 0.625, 0.2219], ["Ge", 0.625, 0.375, 0.2219], ["Ge", 0.875, 0.125, 0.2219], ["Ge", 0.625, 0.875, 0.2219], ["Ge", 0.875, 0.625, 0.2219], ["Ge", 0.0, 0.25, 0.1775], ["Ge", 0.25, 0.0, 0.1775], ["Ge", 0.0, 0.75, 0.1775], ["Ge", 0.25, 0.5, 0.1775], ["Ge", 0.5, 0.25, 0.1775], ["Ge", 0.75, 0.0, 0.1775], ["Ge", 0.5, 0.75, 0.1775], ["Ge", 0.75, 0.5, 0.1775], ["Ge", 0.125, 0.125, 0.1331], ["Ge", 0.375, 0.375, 0.1331], ["Ge", 0.125, 0.625, 0.1331], ["Ge", 0.375, 0.875, 0.1331], ["Ge", 0.625, 0.125, 0.1331], ["Ge", 0.875, 0.375, 0.1331], ["Ge", 0.625, 0.625, 0.1331], ["Ge", 0.875, 0.875, 0.1331], ["Ge", 0.9988, 0.0072, 0.0867], ["Ge", 0.2451, 0.255, 0.0868], ["Ge", 0.0029, 0.4994, 0.0853], ["Ge", 0.2435, 0.7589, 0.0859], ["Ge", 0.4978, 0.0039, 0.0873], ["Ge", 0.7505, 0.2522, 0.0853], ["Ge", 0.4956, 0.5028, 0.09], ["Ge", 0.7517, 0.7513, 0.0892], ["Ge", 0.1122, 0.3641, 0.0372], ["Ge", 0.386, 0.1447, 0.0429], ["Ge", 0.1257, 0.8955, 0.0385], ["Ge", 0.3716, 0.6275, 0.0461], ["Ge", 0.6183, 0.3828, 0.0448], ["Ge", 0.8846, 0.1349, 0.0382], ["Ge", 0.6285, 0.8768, 0.0462], ["Ge", 0.8773, 0.6346, 0.0425], ["Ge", 0.0131, 0.216, 0.974], ["Ge", 0.2483, 0.0404, 0.9942], ["Ge", 0.972, 0.7905, 0.9966], ["Ge", 0.2607, 0.4914, 0.0008], ["Ge", 0.4791, 0.3007, 0.9895], ["Ge", 0.7562, 0.9941, 1.0], ["Ge", 0.5191, 0.7324, 0.0047], ["Ge", 0.7251, 0.5294, 0.0028], ["O", 0.6516, 0.1517, 0.4615], ["Ti", 0.4232, 0.0741, 0.5487], ["Hf", 0.7224, 0.9471, 0.776], ["O", 0.2616, 0.6075, 0.7056], ["Hf", 0.6159, 0.364, 0.5482], ["O", 0.2947, 0.162, 0.5435], ["O", 0.9408, 0.6115, 0.7937], ["O", 0.0408, 0.3849, 0.8001], ["O", 0.1868, 0.1425, 0.729], ["O", 0.6205, 0.5325, 0.5643], ["O", 0.2685, 0.7461, 0.8979], ["O", 0.906, 0.9016, 0.7526], ["O", 0.6248, 0.4819, 0.8919], ["O", 0.6738, 0.07, 0.7339], ["Ti", 0.6085, 0.4362, 0.776], ["O", 0.9927, 0.5138, 0.6152], ["O", 0.4448, 0.2018, 0.8733], ["O", 0.4313, 0.0307, 0.709], ["Ti", 0.5893, 0.1589, 0.6165], ["O", 0.74, 0.6757, 0.6289], ["O", 0.319, 0.9376, 0.5595], ["O", 0.5544, 0.7521, 0.8883], ["Ti", 0.3438, 0.8264, 0.8022], ["O", 0.8763, 0.7155, 0.879], ["O", 0.4787, 0.0197, 0.4985], ["O", 0.2126, 0.5275, 0.6245], ["O", 0.6634, 0.0718, 0.9669], ["O", 0.6967, 0.8123, 0.8211], ["Hf", 0.3903, 0.8703, 0.9123], ["O", 0.0989, 0.9231, 0.5104], ["Ti", 0.6064, 0.7043, 0.7816], ["O", 0.9723, 0.2111, 0.7519], ["O", 0.2596, 0.2687, 0.8078], ["O", 0.8503, 0.8819, 0.9717], ["O", 0.7325, 0.477, 0.6832], ["O", 0.8868, 0.3146, 0.6606], ["O", 0.7738, 0.9467, 0.8916], ["Ti", 0.2068, 0.831, 0.5378], ["Ti", 0.2799, 0.0109, 0.7329], ["Ti", 0.0881, 0.5114, 0.7677], ["O", 0.9429, 0.5245, 0.4974], ["Ti", 0.4711, 0.8677, 0.7071], ["O", 0.1072, 0.7357, 0.6555], ["Ti", 0.9843, 0.6763, 0.5028], ["O", 0.7413, 0.7556, 0.7472], ["O", 0.5046, 0.7656, 0.5915], ["Ti", 0.1986, 0.7507, 0.7037], ["O", 0.5337, 0.2004, 0.5602], ["O", 0.0477, 0.3142, 0.5088], ["O", 0.0724, 0.7079, 0.5516], ["O", 0.7743, 0.3049, 0.5405], ["O", 0.2324, 0.351, 0.8827], ["Hf", 0.0119, 0.0389, 0.7313], ["Ti", 0.0895, 0.3785, 0.6041], ["Ti", 0.3924, 0.861, 0.6075], ["O", 0.0202, 0.7712, 0.9437], ["O", 0.953, 0.0773, 0.6744], ["O", 0.0906, 0.6729, 0.4605], ["O", 0.1016, 0.1639, 0.8806], ["O", 0.6413, 0.6184, 0.4656], ["O", 0.2093, 0.5638, 0.9546], ["Ti", 0.8609, 0.2374, 0.7938], ["Ti", 0.6306, 0.8907, 0.8665], ["O", 0.4434, 0.8035, 0.9645], ["O", 0.2848, 0.0442, 0.8651], ["O", 0.7464, 0.1283, 0.6189], ["Ti", 0.9124, 0.8439, 0.9094], ["Hf", 0.0502, 0.3442, 0.877], ["O", 0.4802, 0.1725, 0.7773], ["O", 0.1673, 0.1636, 0.9672], ["O", 0.9975, 0.948, 0.875], ["O", 0.4779, 0.4299, 0.8119], ["Ti", 0.3188, 0.4128, 0.8298], ["O", 0.2909, 0.3322, 0.4755], ["O", 0.5928, 0.5808, 0.7413], ["O", 0.8498, 0.757, 0.4864], ["O", 0.3303, 0.8207, 0.7406], ["O", 0.0178, 0.4861, 0.7174], ["O", 0.7917, 0.4609, 0.9589], ["O", 0.6008, 0.3167, 0.9498], ["Ti", 0.2072, 0.279, 0.52], ["Ti", 0.7289, 0.3888, 0.9138], ["O", 0.483, 0.0212, 0.6042], ["O", 0.1434, 0.324, 0.6512], ["O", 0.7335, 0.2167, 0.8943], ["Ti", 0.9185, 0.2428, 0.5274], ["O", 0.5449, 0.1998, 0.6687], ["O", 0.5515, 0.5633, 0.652], ["O", 0.878, 0.6593, 0.6985], ["Ti", 0.2244, 0.5974, 0.9005], ["O", 0.203, 0.3774, 0.5641], ["O", 0.6166, 0.018, 0.8264], ["O", 0.1951, 0.3819, 0.7384], ["O", 0.9351, 0.0977, 0.5033], ["O", 0.5393, 0.4087, 0.4941], ["Hf", 0.9049, 0.4879, 0.6706], ["O", 0.4103, 0.3931, 0.6722], ["O", 0.6239, 0.6346, 0.9811], ["O", 0.6557, 0.5788, 0.8159], ["O", 0.8213, 0.0854, 0.8032], ["O", 0.4535, 0.6913, 0.8078], ["Ti", 0.5495, 0.1645, 0.7273], ["O", 0.3254, 0.0002, 0.7866], ["Ti", 0.9191, 0.7286, 0.7483], ["O", 0.0816, 0.7095, 0.7434], ["O", 0.609, 0.3387, 0.6151], ["O", 0.0124, 0.3328, 0.9363], ["Hf", 0.5789, 0.1544, 0.9211], ["O", 0.0866, 0.0591, 0.7965], ["Ti", 0.1366, 0.994, 0.8424], ["O", 0.2871, 0.7693, 0.495], ["Hf", 0.8801, 0.103, 0.8837], ["O", 0.1977, 0.8453, 0.824], ["Hf", 0.525, 0.5951, 0.8605], ["O", 0.5279, 0.9889, 0.9025], ["O", 0.5793, 0.3406, 0.7286], ["Ti", 0.5708, 0.3977, 0.6678], ["O", 0.1458, 0.9275, 0.7152], ["O", 0.7401, 0.3461, 0.7891], ["Hf", 0.6918, 0.6566, 0.6903], ["Ti", 0.1334, 0.6567, 0.6084], ["O", 0.9227, 0.2436, 0.847], ["O", 0.3607, 0.5351, 0.875], ["Ti", 0.9279, 0.583, 0.8532], ["O", 0.1629, 0.1369, 0.47], ["Hf", 0.2759, 0.1808, 0.9059], ["O", 0.5491, 0.8635, 0.7606], ["O", 0.2321, 0.5169, 0.8023], ["O", 0.3497, 0.8425, 0.6632], ["O", 0.5871, 0.8011, 0.6801], ["O", 0.4177, 0.1921, 0.9515], ["O", 0.4345, 0.891, 0.8437], ["Hf", 0.4461, 0.0773, 0.8284], ["O", 0.9294, 0.1129, 0.9413], ["O", 0.2571, 0.7545, 0.5908], ["Ti", 0.6038, 0.6388, 0.6043], ["O", 0.2908, 0.9928, 0.9429], ["O", 0.982, 0.2409, 0.5863], ["O", 0.8678, 0.4505, 0.8745], ["O", 0.3782, 0.4129, 0.9767], ["Ti", 0.1436, 0.2603, 0.7691], ["Ti", 0.8942, 0.1788, 0.6354], ["O", 0.0783, 0.5467, 0.8731], ["O", 0.8527, 0.3261, 0.4633], ["Hf", 0.2521, 0.4448, 0.6802]]}, "structure_after_r2scan": {"lattice_angstrom": [[11.361, 0.0, 0.0], [0.0, 11.361, 0.0], [0.0, 0.0, 32.003]], "sites_fractional": [["Ge", 0.0694, 0.0094, 0.4704], ["Ge", 0.2494, 0.2313, 0.4359], ["Ge", 0.9567, 0.4375, 0.4464], ["Ge", 0.2394, 0.7273, 0.4428], ["Ge", 0.5504, 0.0396, 0.4464], ["Ge", 0.7634, 0.2253, 0.427], ["Ge", 0.5525, 0.4997, 0.4501], ["Ge", 0.7567, 0.7141, 0.4454], ["Ge", 0.1156, 0.3603, 0.399], ["Ge", 0.3974, 0.122, 0.3984], ["Ge", 0.1322, 0.8846, 0.4057], ["Ge", 0.3852, 0.6037, 0.4062], ["Ge", 0.6375, 0.3738, 0.3956], ["Ge", 0.9026, 0.0891, 0.3976], ["Ge", 0.6403, 0.871, 0.4064], ["Ge", 0.8792, 0.6018, 0.3983], ["Ge", 0.9911, 0.241, 0.3532], ["Ge", 0.2546, 0.0031, 0.3565], ["Ge", 0.0021, 0.7511, 0.3588], ["Ge", 0.2484, 0.4955, 0.3576], ["Ge", 0.5038, 0.2555, 0.3532], ["Ge", 0.7507, 0.9964, 0.3549], ["Ge", 0.5006, 0.7481, 0.3602], ["Ge", 0.7508, 0.5004, 0.351], ["Ge", 0.125, 0.125, 0.3106], ["Ge", 0.375, 0.375, 0.3106], ["Ge", 0.125, 0.625, 0.3106], ["Ge", 0.375, 0.875, 0.3106], ["Ge", 0.625, 0.125, 0.3106], ["Ge", 0.875, 0.375, 0.3106], ["Ge", 0.625, 0.625, 0.3106], ["Ge", 0.875, 0.875, 0.3106], ["Ge", 0.0, 0.0, 0.2662], ["Ge", 0.25, 0.25, 0.2662], ["Ge", 0.0, 0.5, 0.2662], ["Ge", 0.25, 0.75, 0.2662], ["Ge", 0.5, 0.0, 0.2662], ["Ge", 0.75, 0.25, 0.2662], ["Ge", 0.5, 0.5, 0.2662], ["Ge", 0.75, 0.75, 0.2662], ["Ge", 0.125, 0.375, 0.2219], ["Ge", 0.375, 0.125, 0.2219], ["Ge", 0.125, 0.875, 0.2219], ["Ge", 0.375, 0.625, 0.2219], ["Ge", 0.625, 0.375, 0.2219], ["Ge", 0.875, 0.125, 0.2219], ["Ge", 0.625, 0.875, 0.2219], ["Ge", 0.875, 0.625, 0.2219], ["Ge", 0.0, 0.25, 0.1775], ["Ge", 0.25, 0.0, 0.1775], ["Ge", 0.0, 0.75, 0.1775], ["Ge", 0.25, 0.5, 0.1775], ["Ge", 0.5, 0.25, 0.1775], ["Ge", 0.75, 0.0, 0.1775], ["Ge", 0.5, 0.75, 0.1775], ["Ge", 0.75, 0.5, 0.1775], ["Ge", 0.125, 0.125, 0.1331], ["Ge", 0.375, 0.375, 0.1331], ["Ge", 0.125, 0.625, 0.1331], ["Ge", 0.375, 0.875, 0.1331], ["Ge", 0.625, 0.125, 0.1331], ["Ge", 0.875, 0.375, 0.1331], ["Ge", 0.625, 0.625, 0.1331], ["Ge", 0.875, 0.875, 0.1331], ["Ge", 0.9981, 0.0058, 0.0877], ["Ge", 0.2466, 0.2513, 0.0872], ["Ge", 0.0043, 0.4961, 0.086], ["Ge", 0.2448, 0.7561, 0.0872], ["Ge", 0.4988, 0.0015, 0.0882], ["Ge", 0.7493, 0.2518, 0.0867], ["Ge", 0.4967, 0.5003, 0.0907], ["Ge", 0.7524, 0.7489, 0.0901], ["Ge", 0.1132, 0.3592, 0.0379], ["Ge", 0.3835, 0.1353, 0.0428], ["Ge", 0.1237, 0.8897, 0.0398], ["Ge", 0.3696, 0.6226, 0.0472], ["Ge", 0.6138, 0.3748, 0.0449], ["Ge", 0.8772, 0.1286, 0.0401], ["Ge", 0.6256, 0.8706, 0.047], ["Ge", 0.8741, 0.6262, 0.0436], ["Ge", 0.0106, 0.21, 0.9812], ["Ge", 0.2458, 0.0301, 0.9957], ["Ge", 0.9695, 0.782, 0.0009], ["Ge", 0.2632, 0.4823, 0.0032], ["Ge", 0.4739, 0.2849, 0.9919], ["Ge", 0.7531, 0.9861, 0.0017], ["Ge", 0.5176, 0.7245, 0.007], ["Ge", 0.7203, 0.5227, 0.005], ["O", 0.658, 0.1489, 0.4597], ["Ti", 0.4294, 0.0683, 0.5467], ["Hf", 0.7038, 0.9305, 0.7774], ["O", 0.2387, 0.5838, 0.7134], ["Hf", 0.6258, 0.3519, 0.5466], ["O", 0.2998, 0.1571, 0.5481], ["O", 0.8997, 0.6299, 0.8028], ["O", 0.0371, 0.3954, 0.7849], ["O", 0.1668, 0.1222, 0.7327], ["O", 0.6421, 0.5193, 0.5661], ["O", 0.2565, 0.7359, 0.9005], ["O", 0.8852, 0.8882, 0.7533], ["O", 0.6152, 0.4645, 0.8958], ["O", 0.6478, 0.0402, 0.7328], ["Ti", 0.5952, 0.4132, 0.7788], ["O", 0.0108, 0.5116, 0.6125], ["O", 0.4299, 0.1778, 0.8738], ["O", 0.4143, 0.0218, 0.7101], ["Ti", 0.594, 0.1495, 0.6152], ["O", 0.7673, 0.631, 0.6353], ["O", 0.3414, 0.9236, 0.5553], ["O", 0.5454, 0.7384, 0.8901], ["Ti", 0.3496, 0.8016, 0.7994], ["O", 0.8619, 0.698, 0.8882], ["O", 0.4797, 0.0249, 0.4954], ["O", 0.2471, 0.5395, 0.6246], ["O", 0.6558, 0.0531, 0.9668], ["O", 0.6852, 0.7964, 0.8234], ["Hf", 0.3844, 0.8535, 0.9142], ["O", 0.1154, 0.9163, 0.513], ["Ti", 0.5971, 0.6846, 0.7857], ["O", 0.9637, 0.195, 0.7563], ["O", 0.2335, 0.2575, 0.8088], ["O", 0.8474, 0.871, 0.9748], ["O", 0.7278, 0.4467, 0.6858], ["O", 0.9039, 0.3225, 0.6452], ["O", 0.7752, 0.9356, 0.8937], ["Ti", 0.2214, 0.8181, 0.5366], ["Ti", 0.2632, 0.9947, 0.7333], ["Ti", 0.1098, 0.5068, 0.7515], ["O", 0.9573, 0.5095, 0.4964], ["Ti", 0.4642, 0.856, 0.7055], ["O", 0.1095, 0.7204, 0.6566], ["Ti", 0.9968, 0.6617, 0.5015], ["O", 0.7209, 0.7443, 0.7499], ["O", 0.5308, 0.753, 0.5925], ["Ti", 0.1746, 0.7348, 0.7081], ["O", 0.5422, 0.1922, 0.5589], ["O", 0.0501, 0.2924, 0.5066], ["O", 0.0895, 0.6938, 0.5497], ["O", 0.7815, 0.2888, 0.5395], ["O", 0.2203, 0.3338, 0.8858], ["Hf", 0.9965, 0.0257, 0.7339], ["Ti", 0.0666, 0.3533, 0.6026], ["Ti", 0.4125, 0.85, 0.6036], ["O", 0.0178, 0.7582, 0.9482], ["O", 0.947, 0.079, 0.6761], ["O", 0.0997, 0.6646, 0.4588], ["O", 0.0788, 0.159, 0.89], ["O", 0.6451, 0.6191, 0.4661], ["O", 0.2058, 0.5497, 0.9565], ["Ti", 0.8475, 0.221, 0.7967], ["Ti", 0.6322, 0.8777, 0.8704], ["O", 0.4368, 0.7909, 0.9665], ["O", 0.2588, 0.0289, 0.8642], ["O", 0.75, 0.1162, 0.6175], ["Ti", 0.9091, 0.8298, 0.9146], ["Hf", 0.0381, 0.3363, 0.8842], ["O", 0.4678, 0.1515, 0.7791], ["O", 0.1633, 0.1527, 0.9704], ["O", 0.0008, 0.9276, 0.8795], ["O", 0.4689, 0.407, 0.8151], ["Ti", 0.307, 0.3961, 0.8318], ["O", 0.2933, 0.3263, 0.4787], ["O", 0.5853, 0.559, 0.7448], ["O", 0.8615, 0.7427, 0.4869], ["O", 0.3188, 0.8043, 0.735], ["O", 0.0262, 0.48, 0.7036], ["O", 0.7841, 0.451, 0.9611], ["O", 0.6007, 0.297, 0.9527], ["Ti", 0.2091, 0.2681, 0.5216], ["Ti", 0.7218, 0.3715, 0.918], ["O", 0.4957, 0.0125, 0.6019], ["O", 0.1533, 0.3156, 0.6459], ["O", 0.7357, 0.2018, 0.8976], ["Ti", 0.9193, 0.2205, 0.5196], ["O", 0.5531, 0.1887, 0.6689], ["O", 0.5584, 0.5503, 0.6515], ["O", 0.861, 0.6328, 0.7079], ["Ti", 0.2164, 0.5858, 0.9028], ["O", 0.1821, 0.3714, 0.5641], ["O", 0.6036, 0.9983, 0.8286], ["O", 0.2036, 0.3656, 0.7326], ["O", 0.9435, 0.0765, 0.4961], ["O", 0.5495, 0.4079, 0.4945], ["Hf", 0.8943, 0.4962, 0.6626], ["O", 0.416, 0.3829, 0.6722], ["O", 0.6207, 0.6275, 0.9825], ["O", 0.6423, 0.5622, 0.82], ["O", 0.8022, 0.072, 0.8003], ["O", 0.4422, 0.6669, 0.8106], ["Ti", 0.5317, 0.1459, 0.728], ["O", 0.3074, 0.9794, 0.7866], ["Ti", 0.8958, 0.7174, 0.7552], ["O", 0.0636, 0.6831, 0.7471], ["O", 0.6127, 0.3256, 0.6142], ["O", 0.9972, 0.3255, 0.9426], ["Hf", 0.5748, 0.1388, 0.9216], ["O", 0.0622, 0.0099, 0.798], ["Ti", 0.1331, 0.9425, 0.8391], ["O", 0.2989, 0.7536, 0.4938], ["Hf", 0.8968, 0.093, 0.8898], ["O", 0.1964, 0.8034, 0.8191], ["Hf", 0.5162, 0.5772, 0.8654], ["O", 0.5218, 0.9715, 0.9028], ["O", 0.5678, 0.3189, 0.7318], ["Ti", 0.5766, 0.374, 0.6687], ["O", 0.1269, 0.9066, 0.7171], ["O", 0.7283, 0.3314, 0.7929], ["Hf", 0.681, 0.6312, 0.6955], ["Ti", 0.1479, 0.646, 0.6072], ["O", 0.9224, 0.2328, 0.8469], ["O", 0.3503, 0.52, 0.878], ["Ti", 0.9167, 0.5749, 0.858], ["O", 0.1796, 0.1265, 0.472], ["Hf", 0.2616, 0.1616, 0.9078], ["O", 0.5211, 0.8406, 0.765], ["O", 0.2339, 0.4988, 0.8025], ["O", 0.3687, 0.8465, 0.6583], ["O", 0.5857, 0.7802, 0.6839], ["O", 0.414, 0.1813, 0.9512], ["O", 0.4143, 0.8725, 0.8448], ["Hf", 0.4294, 0.0552, 0.8296], ["O", 0.9259, 0.1005, 0.9486], ["O", 0.2682, 0.7525, 0.5908], ["Ti", 0.6251, 0.6218, 0.6061], ["O", 0.2867, 0.9822, 0.9436], ["O", 0.9857, 0.2058, 0.5825], ["O", 0.8627, 0.4367, 0.8768], ["O", 0.3799, 0.4035, 0.9791], ["Ti", 0.1283, 0.2635, 0.7671], ["Ti", 0.8966, 0.1684, 0.6321], ["O", 0.0703, 0.5353, 0.8754], ["O", 0.8609, 0.3129, 0.4622], ["Hf", 0.2566, 0.4345, 0.6749]]}, "definitions": "The barrier for holes is the channel's valence edge less the insulator's, and that for electrons is the insulator's conduction edge less the channel's. By our own rule, the glass's valence edge passes over one filled level for every 20 anions, which in oxides usually puts it 0.2 to 0.7 eV under the highest, and with nitrogen can put it further. Its conduction edge passes over up to as many empty levels that are spread over fewer than ten atoms.", "run_times": ["r²SCAN and HSE06 on the channel's crystal in our DFT code (8 atoms): 44 s on 16 vCPUs (Intel Xeon).", "melt, quench and vibrations of the glass with PET-MAD, 6 runs (102 atoms): 1,561 to 2,541 s each on 4 vCPUs (AMD EPYC).", "r²SCAN relaxation of the glass in our DFT code, 6 runs (102 atoms): 176 to 588 s each on 16 vCPUs (AMD EPYC).", "levels of the glass in our DFT code, once with HSE06 and twice with dielectric-dependent PBE0, 6 runs (102 atoms): 340 to 670 s each on 16 vCPUs (AMD EPYC).", "melt and quench of the insulator on the channel with PET-MAD, 10 runs (233 atoms): 431 to 1,116 s each on 16 vCPUs (AMD EPYC, Intel Xeon).", "r²SCAN relaxation of the stack in our DFT code, 10 runs (233 atoms): 306 to 516 s each on 16 vCPUs (AMD EPYC, Intel Xeon)."]}